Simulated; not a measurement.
{"formula": "SrAu3Zn2", "space_group": "Cmcm", "property": "plasma frequency and Fermi velocity", "method": {"name": "r²SCAN", "program": "The DFT code and BoltzTraP2 26.3.1", "known_error": "In our tests on 28 metals, its plasma frequencies missed the measured ones by 13% in the median and were mostly too high, most of all in the magnets Fe and FeSn, at 1.7 and 2.6 times the measured."}, "notes": ["BoltzTraP2 interpolated the bands from 959 irreducible k-points. The sums over the Fermi surface are at 300 K, without spin–orbit coupling. The plasma frequency is Drude's, unscreened. All electrons are taken to have one mean free path λ, which isn't calculated. Correlations that make electrons heavier are left out."], "structure": {"cell": {"a": 10.677, "b": 8.758, "c": 5.356}, "sites": [["Sr", "4c", 0, 0.1895, 0.25], ["Au", "4c", 0, 0.566, 0.25], ["Au", "8g", 0.1888, 0.7821, 0.25], ["Zn", "8e", 0.2888, 0, 0]], "relaxed_in": "r²SCAN", "starting_structure": "a calculated one from the Alexandria database"}, "values": {"plasma_frequency_eV": 4.18, "rms_fermi_velocity_1e5_m_per_s": 6.88, "resistivity_times_mean_free_path_1e-16_ohm_m2": 20.8, "lowest_plasma_frequency_eV": 3.4, "highest_plasma_frequency_eV": 4.98, "resistivity_times_mean_free_path_along_best_axis_1e-16_ohm_m2": 15.2, "resistivity_times_mean_free_path_along_worst_axis_1e-16_ohm_m2": 31.9}, "ground_state": {"method": "r²SCAN", "program": "dft", "energy_above_hull_meV_per_atom": 6, "magnetic_order": "none"}, "notes_on_the_results": {"notes": ["The plasma frequency is 4.98 eV along b, 4.02 along c and 3.40 along a, with a root mean square of 4.18. On their own k-mesh, these sums have 0.30 states per eV and atom at the Fermi level.", "The resistivity times λ is 15.2 × 10⁻¹⁶ Ω m² along b, 21.3 along c and 31.9 along a, with a harmonic mean of 20.8."]}, "run_times": {"this_property": ["r²SCAN single point with band energies, 7 runs (12 atoms, 192 k-points): from 11 s (bands at 58 k-points) to 45 s (bands at 959 k-points) on 16 vCPUs (AMD EPYC), summing to 3.3 min.", "BoltzTraP2, band interpolation and Boltzmann transport, 4 runs (12 atoms, 6 bands): from 4 s (58 irreducible k-points) to 9 s (959 irreducible k-points) on 4 vCPUs (Intel Xeon), summing to 26 s.", "Together these used 55 vCPU-minutes."]}}